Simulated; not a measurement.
{"material": "amorphous Zn₅₅Si₁₉In₁₇W₉ oxide", "family": "amorphous oxide semiconductors", "design": {"base": "Zn", "second": "In", "second_percent": 17, "third": "W", "third_percent": 9, "fourth": "Si", "fourth_percent": 19}, "nominal_atomic_percent": {"In": 6.92, "O": 59.27, "Si": 7.74, "W": 3.67, "Zn": 22.4}, "method": "One cell of this glass, which learned potentials quenched from the melt and DFT then relaxed. One cell's values scatter about the glass's. Springs kept the hot anions from pairing. So fast a quench leaves more disorder than a real glass has, and the composition may really crystallise or unmix. VASP then calculated the cells in r²SCAN+rVV10 at one k-point, without spin. A cell counts as relaxed if no force is over 0.15 eV/Å. A learned potential proposes how the ions follow a strain or a field, and directions in which it slides are pinned. That can leave one cell's modulus a fifth too high. The moduli are Voigt's averages, an upper bound. Neighbours are counted within 1.32 times the cation's usual distance to its three nearest anions, and their means are over the cations. The mean bond length averages each kind of bond's median. The formation energy is from the elements' crystals and molecules, whose runs had their own cutoff and k-meshes, with no correction. The electrons' responses are plain r²SCAN's. ε∞ is from our DFT code, by perturbation theory on a 3×3×3 mesh, with the cells as VASP had relaxed them. The ions' part of κ is VASP's, with Born charges from a finite field at one k-point. The spectrum is VASP's, of independent electrons on a 3×3×3 mesh, with the empty bands raised by HSE06's shift. Tauc's line is fitted where α is 30,000 to 200,000 per cm, and no gap is given where it ends well below the cells' lowest transitions. The index is at 633 nm, from our DFT code's ε∞, with that spectrum's dispersion.", "check_against_measurements": {"summary": "Against measurements on dense films and bulk glasses of oxides and oxynitrides, this method's mean error, and its root-mean-square error in a change, were: density 1% low and 5% (45 cases); Young's modulus 18% low and 21% (29 cases); index 1% high and 3% (34 cases); dielectric constant κ 3% low and 37% (76 cases); Tauc gap 13% low and 23% (31 cases, and 1 with no value). Over amorphous materials of all sorts, they were 1% high and 2% for 50 bond lengths, and 1% high and 13% for 53 coordination numbers. No formation energy or thermal conductivity was compared. Those cases had ε∞ from VASP's finite field at one k-point, so the index and κ with our DFT code's ε∞ haven't been compared with measurements.", "properties": {"density": {"bar": "met", "least_change_taken_as_resolved": "12%"}, "Young's modulus": {"bar": "missed, with an error in a change of 21% (23% among films), against a bar of 11% and 64% for predicting no change", "least_change_taken_as_resolved": "26%"}, "refractive index": {"bar": "missed, with an error in a change of 4.1% among films, against a bar of 3.5% and 19% for predicting no change", "least_change_taken_as_resolved": "7%"}, "dielectric constant κ": {"bar": "missed, with an error in a change of 37% (45% among films), against a bar of 15% and 90% for predicting no change", "least_change_taken_as_resolved": "57%"}, "mean bond length": {"bar": "missed, with an error in a change of 2.7% among films, against a bar of 2% and 22% for predicting no change", "least_change_taken_as_resolved": "4%"}, "mean coordination number": {"bar": "missed, with an error in a change of 13% (15% among films), against a bar of 10% and 69% for predicting no change", "least_change_taken_as_resolved": "17%"}}}, "atoms_in_the_cell": {"In": 8, "O": 59, "Si": 8, "W": 3, "Zn": 22}, "density_g_per_cm3": 5.574, "youngs_modulus_gpa": 70.942, "mean_coordination": 4.683, "mean_bond_length_angstrom": 1.969, "formation_energy_ev_per_atom": -2.023, "static_dielectric_constant": 13.437, "refractive_index": 1.98, "tauc_gap_ev": 3.461, "bulk_modulus_gpa": 83.564, "shear_modulus_gpa": 26.11, "electronic_dielectric_constant": 3.777, "hse06_gap_between_levels_at_gamma_ev": 3.42, "failures": [], "structure_from_the_learned_potential": {"cubic_cell_side_angstrom": 10.733, "positions_angstrom": {"In": [[0.05, 4.352, 4.793], [0.057, 3.434, 8.256], [2.816, 5.072, 2.424], [9.267, 3.911, 1.026], [5.043, 6.089, 8.29], [1.621, 5.927, 10.135], [8.204, 6.482, 9.662], [7.733, 6.011, 5.361]], "O": [[7.924, 1.188, 9.464], [3.144, 5.126, 5.905], [9.234, 4.835, 6.038], [9.06, 2.587, 7.454], [2.281, 9.162, 3.634], [9.973, 2.359, 4.766], [3.895, 2.536, 7.154], [2.949, 6.03, 8.376], [8.797, 0.031, 7.184], [8.658, 6.215, 1.094], [2.03, 1.01, 2.394], [6.809, 9.19, 6.047], [8.502, 8.669, 9.391], [3.471, 10.292, 7.193], [0.834, 5.162, 7.011], [9.706, 4.679, 2.902], [0.75, 9.773, 0.415], [0.253, 6.503, 4.237], [5.585, 2.697, 9.094], [8.811, 10.474, 0.938], [1.714, 3.595, 3.772], [4.278, 8.473, 2.011], [6.912, 8.129, 1.164], [1.167, 3.917, 9.873], [0.996, 10.104, 6.011], [5.992, 0.148, 0.484], [7.18, 3.302, 1.143], [1.008, 9.18, 8.492], [3.301, 5.954, 0.574], [3.081, 3.151, 1.475], [5.659, 4.513, 7.117], [6.887, 4.204, 4.601], [4.466, 8.872, 4.702], [8.813, 4.31, 9.728], [4.382, 3.739, 3.521], [3.817, 8.876, 9.562], [10.046, 8.407, 2.372], [10.51, 1.214, 9.043], [10.374, 10.731, 3.499], [10.513, 6.67, 9.385], [10.648, 2.308, 1.182], [6.069, 5.915, 2.139], [6.491, 2.077, 6.571], [3.311, 6.624, 3.649], [0.786, 6.122, 1.515], [1.926, 7.58, 6.508], [4.905, 1.124, 2.644], [4.84, 8.05, 7.275], [1.218, 2.25, 6.885], [10.114, 8.099, 6.667], [6.103, 6.341, 9.941], [8.043, 1.379, 2.979], [7.897, 6.717, 7.474], [8.226, 6.88, 3.429], [2.881, 1.066, 9.818], [3.124, 1.456, 4.752], [7.351, 9.561, 3.339], [5.741, 10.335, 8.49], [5.814, 6.741, 5.29]], "Si": [[5.41, 2.924, 7.472], [7.378, 6.84, 1.995], [0.831, 8.769, 6.931], [5.543, 8.247, 5.755], [4.415, 9.412, 8.182], [2.235, 6.022, 6.893], [9.046, 1.187, 8.308], [3.551, 8.177, 3.426]], "W": [[10.198, 6.631, 2.665], [3.431, 2.034, 3.022], [8.727, 10.494, 2.729]], "Zn": [[1.884, 2.447, 0.149], [2.245, 9.885, 9.943], [10.415, 8.628, 9.824], [10.695, 0.98, 5.899], [2.809, 10.274, 5.262], [4.862, 0.99, 9.868], [2.619, 3.173, 5.79], [4.952, 4.89, 5.107], [7.301, 3.098, 9.81], [2.583, 1.243, 7.873], [4.934, 6.975, 0.723], [6.333, 4.114, 2.758], [8.381, 8.716, 7.357], [1.063, 9.754, 2.332], [7.355, 10.029, 10.107], [0.277, 2.009, 3.085], [9.93, 6.283, 7.369], [5.816, 9.569, 1.929], [6.744, 0.228, 6.848], [6.586, 1.571, 1.617], [8.135, 3.017, 5.658], [10.4, 0.674, 0.148]]}}, "structure_relaxed_by_dft": {"cubic_cell_side_angstrom": 10.669, "positions_angstrom": {"In": [[0.093, 4.382, 4.729], [0.041, 3.447, 8.202], [2.979, 4.976, 2.376], [9.297, 3.896, 0.971], [5.04, 6.022, 8.232], [1.597, 5.935, 10.057], [8.147, 6.441, 9.585], [7.686, 5.984, 5.331]], "O": [[7.884, 1.154, 9.416], [3.149, 5.077, 5.844], [9.208, 4.836, 5.995], [8.983, 2.579, 7.415], [2.175, 9.043, 3.69], [9.927, 2.413, 4.731], [3.85, 2.507, 7.131], [2.949, 5.981, 8.322], [8.754, 0.035, 7.098], [8.547, 6.252, 1.073], [2.102, 0.935, 2.334], [6.767, 9.124, 5.997], [8.437, 8.617, 9.346], [3.458, 10.199, 7.208], [0.853, 5.125, 6.945], [9.698, 4.704, 2.82], [0.74, 9.668, 0.439], [0.231, 6.508, 4.176], [5.557, 2.686, 9.038], [8.739, 10.416, 0.947], [1.741, 3.56, 3.688], [4.141, 8.496, 1.991], [6.74, 8.137, 1.176], [1.102, 3.922, 9.872], [1.007, 10.081, 6.04], [5.926, 0.187, 0.5], [7.214, 3.275, 1.131], [1.039, 9.056, 8.477], [3.276, 5.937, 0.555], [3.199, 3.055, 1.428], [5.652, 4.468, 7.049], [6.886, 4.174, 4.556], [4.414, 8.824, 4.668], [8.779, 4.289, 9.644], [4.421, 3.648, 3.503], [3.841, 8.739, 9.566], [9.839, 8.485, 2.459], [10.466, 1.187, 8.979], [10.354, 0.055, 3.533], [10.417, 6.611, 9.277], [10.635, 2.272, 1.168], [5.95, 5.87, 2.112], [6.431, 2.042, 6.492], [3.293, 6.549, 3.621], [0.681, 6.355, 1.391], [1.94, 7.54, 6.444], [4.955, 0.989, 2.733], [4.818, 7.974, 7.234], [1.185, 2.252, 6.845], [10.051, 8.066, 6.606], [6.067, 6.319, 9.89], [8.052, 1.356, 3.001], [7.799, 6.679, 7.424], [8.108, 6.837, 3.399], [2.845, 1.026, 9.77], [3.099, 1.42, 4.741], [7.276, 9.512, 3.365], [5.737, 10.234, 8.473], [5.762, 6.689, 5.222]], "Si": [[5.373, 2.888, 7.416], [7.237, 6.825, 1.972], [0.84, 8.712, 6.9], [5.498, 8.187, 5.71], [4.413, 9.311, 8.177], [2.251, 5.984, 6.833], [8.997, 1.168, 8.252], [3.469, 8.114, 3.415]], "W": [[10.068, 6.678, 2.617], [3.475, 1.947, 3.011], [8.707, 10.369, 2.75]], "Zn": [[1.891, 2.432, 0.15], [2.259, 9.78, 9.93], [10.335, 8.565, 9.789], [10.594, 0.975, 5.835], [2.808, 10.188, 5.265], [4.813, 1.018, 9.829], [2.59, 3.138, 5.758], [4.952, 4.829, 5.06], [7.273, 3.068, 9.743], [2.513, 1.2, 7.827], [4.841, 7.103, 0.624], [6.365, 4.087, 2.716], [8.32, 8.676, 7.313], [1.078, 9.724, 2.339], [7.264, 9.938, 10.092], [0.298, 2.01, 3.07], [9.877, 6.255, 7.3], [5.683, 9.622, 2.03], [6.687, 0.213, 6.799], [6.634, 1.545, 1.635], [8.107, 2.988, 5.603], [10.331, 0.641, 0.143]]}}, "run_times": ["r²SCAN response to a field in our DFT code, 4 runs (96 to 102 atoms): 29 to 36 s each on one H100."]}